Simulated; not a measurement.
{"formula": "Ti3InCN", "space_group": "P-3m1", "property": "electric field gradients and quadrupole couplings", "method": {"name": "r²SCAN", "program": "dft", "known_error": "In our tests on 74 crystals, 83 quadrupole couplings of various elements lay typically 10% from the measured ones, and within 25% four times in five, though small ones can be far off."}, "notes": ["The gradients are for atoms at rest. Vzz is the tensor's principal value of largest size. A coupling is the size of eQVzz/h, for the isotope's tabulated quadrupole moment Q (Stone, IAEA, INDC(NDS)-0833, 2021). A site's number counts its element's sites in the structure's order.", "Spin–orbit coupling is left out, which can move the gradients at and beside In. In our tests it moved some heavy elements' by next to nothing, and Bi's in Bi₂Se₃ by over half."], "caution": "Some of these results are doubtful; see the notes after them.", "structure": {"cell": {"a": 3.094, "c": 18.877}, "sites": [["Ti", "1a", 0, 0, 0], ["Ti", "1b", 0, 0, 0.5], ["Ti", "2d", "1/3", "2/3", 0.1198], ["Ti", "2d", "1/3", "2/3", 0.3761], ["In", "2c", 0, 0, 0.2471], ["C", "2d", "1/3", "2/3", 0.5685], ["N", "2d", "1/3", "2/3", 0.9345]], "relaxed_in": "r²SCAN", "starting_structure": "a calculated one from the Open Quantum Materials Database"}, "values": {"sites": {"Ti1": {"Vzz_1e21_V_per_m2": 0.27, "asymmetry": 0.0, "isotope": "49Ti", "quadrupole_coupling_size_MHz": 1.62, "highest_NQR_line_MHz": 0.347}, "Ti2": {"Vzz_1e21_V_per_m2": null}, "Ti3": {"Vzz_1e21_V_per_m2": 2.1, "asymmetry": 0.0, "isotope": "49Ti", "quadrupole_coupling_size_MHz": 12.5, "highest_NQR_line_MHz": 2.69}, "Ti4": {"Vzz_1e21_V_per_m2": 3.6, "asymmetry": 0.0, "isotope": "49Ti", "quadrupole_coupling_size_MHz": 21.5, "highest_NQR_line_MHz": 4.6}, "In": {"Vzz_1e21_V_per_m2": -22.4, "asymmetry": 0.0, "Vzz_axis": "along c", "isotope": "115In", "quadrupole_coupling_size_MHz": 419, "highest_NQR_line_MHz": 69.8}, "C": {"Vzz_1e21_V_per_m2": 0.5, "asymmetry": 0.0}, "N": {"Vzz_1e21_V_per_m2": 0.09, "asymmetry": 0.0, "isotope": "14N", "quadrupole_coupling_size_MHz": 0.045, "highest_NQR_line_MHz": 0.034}}}, "ground_state": {"method": "r²SCAN", "program": "dft", "energy_above_hull_meV_per_atom": 14, "magnetic_order": "none"}, "notes_on_the_results": {"notes": ["In 10²¹ V/m², Vzz comes out as −0.25 (asymmetry 0.00) at Ti2. That isn't given as a value, since it changes much with the k-points.", "By Löwdin's projections, In's p orbital along the axis of Vzz holds 1.08 electrons, and the two across it 0.67 each on average. These counts move charge from anions to cations, so they compare only between sites with like neighbours, and to about 0.03 electron. In our tests such counts followed large changes of a gradient, but not always those of about 10%.", "At Ti1, Ti3, Ti4, C and N, a coarser mesh of k-points may change the gradient by up to a quarter, or by 0.04 × 10²¹ V/m² where it is small."]}, "run_times": {"this_property": ["r²SCAN single point with electric field gradients (12 atoms, 1,764 k-points): 16 s on 16 vCPUs (AMD EPYC).", "r²SCAN single point with electric field gradients (12 atoms, 729 k-points): 19 s on 4 vCPUs (AMD EPYC).", "r²SCAN single point (12 atoms, 729 k-points): 41 s on 4 vCPUs (Intel Xeon).", "Together these used 8.3 vCPU-minutes."]}}